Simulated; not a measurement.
{"subject": "A step of wet etching: the Si–Ge bond of Si(GeH₃)₃–GeH₃, attacked in water by H₂O₂ with HCl, as an oxidant, with 3 further water molecules", "context": "The cluster is a free molecule that stands for one site of SiGe, with no lattice to hold it. The etchant is met in the SC-2 clean. Clusters and etchants are crossed systematically, so this needn't be a workable etch, and one step's rate isn't a film's etch rate.", "cluster_smiles": "[GeH3][Si:1]([GeH3])([GeH3])[GeH3:2]", "etchant_smiles": "[OH:3][OH:4].Cl", "numbered_atoms": "1 is the centre, 2 leaves it, and 3 or an atom like it attacks, and parts from 4. Protons on N, O, S and halogens are free to move, so the names are of the starting forms.", "total_charge": 0, "method": {"search": "A learned potential (OrbMol-v2), with a correction for the solvent that we fitted to DFT, searched at random for the complexes, intermediates and saddles, with protons passing directly or by way of the other molecules. It kept only paths on which the named etchant breaks the named bond, though a water may bind the centre too, and which leave the cluster's other bonds whole. So an attack by another of the molecules, on another bond or on a capping group may be faster. Most of that search ran on a quicker network that we taught to copy the potential, which then refined the lowest. A further search sought only a 1,2-shift, in which the oxidant's O binds one end of the bond, and the other end moves on to it as the oxidant splits. All structures are closed shells, so no path by way of radicals, or of the solid's own electrons and holes, was searched.", "structures_and_vibrations": "B3LYP-D4 in PySCF, in a C-PCM continuum of water with SMD's radii (but at least 2 Å for metals), then converged the lowest candidates, followed each saddle downhill to both its ends by relaxations in short steps, and gave the vibrations, by differences of its forces. Its basis is def2-SVP on H to F, and def2-TZVP on heavier atoms without the main groups' f functions, with diffuse functions on N, chalcogens and halogens. Every structure, vibration and energy here is from DFT or beyond. ", "energies": "Final energies are single points by PySCF, in the def2-TZVPD basis with density fitting, in SMD's continuum of water at 25 °C, with SMD18's radii for Br and I and at least 2 Å for each metal. Elements past Kr have def2's scalar-relativistic core potentials, and there is no other relativity, no spin–orbit coupling and no counterpoise correction. The second continuum is C-PCM, with 1.2 times the van der Waals radii (1.32 Å for H, and at least 2.4 Å for metals) and no surface tensions. The values in a vacuum are on the same structures. There most ions with two or more negative charges don't bind their last electrons, which only the basis holds in. CCSD(T) is a composite estimate of its basis limit in a vacuum, with ωB97M-V's solvation energy added: Hartree–Fock in quadruple zeta, MP2's correlation extrapolated from triple and quadruple zeta (both by PySCF), and Psi4's DLPNO-CCSD(T) less its local MP2 in triple zeta, with its normal cut-offs, but for a tight one on pairs and looser ones on triples. The bases are jun-cc-pV(n+d)Z for H, B to F and Al to Cl, cc-pwCVnZ for the d block, and aug-cc-pwCVnZ less its highest diffuse shell for the heavier p block, with core potentials from Cu on. The d block's outer cores and the heavier p block's d shells are correlated, and other cores are frozen. On 14 small reactions of ours, the local approximation was 0.014 eV (0.6% of their mean size) from canonical CCSD(T) on average, and at most 0.04 eV (3%), and bound every complex a little too weakly.", "charges_and_bond_orders": "Charges, Wiberg's bond orders (both in intrinsic atomic orbitals) and frontier levels are ωB97M-V's in SMD. Atoms are numbered by their lines in that point's own structure, and angles are in degrees.", "free_energies": "A free energy adds to each method's energy the zero-point and thermal terms of a rigid rotor and harmonic oscillator, with Grimme's free-rotor entropy for soft modes, at 1 mol/L. Each state is the lowest arrangement that was found for it, with no symmetry number or entropy of conformers, so values are for one bond. Changes of conformer and of hydrogen bonds, the moves of protons away from an intermediate's centre or within the reactants' and products' complexes, and a metal's uptake of water are all taken to be fast.", "barriers_and_rates": "The barrier is the largest rise in free energy along the path, from the separate reactants, their complex, or any intermediate that is reached before that rise's top. B3LYP-D4, with estimated thermal terms, judges which minima off the path are so reached. But where such a minimum seemed deep enough to raise the barrier, and its way in lay within about 30 kJ/mol of that top, ωB97M-V at 25 °C settles it for all methods. Every method's barrier is along the path that is lowest by ωB97M-V, which needn't be its own lowest. Rates are Eyring's, with no tunnelling or recrossing. The continuum is that of pure water at 25 °C at every temperature, which is a rough stand-in for a hot or concentrated bath, and its own entropy is counted in the energy. Bringing molecules together costs a gas's entropy here, so a barrier from the separate reactants probably grows too fast with temperature, by roughly 15 kJ/mol in 100 K, and these rates give no reliable activation energy."}, "known_errors": "These calculations missed their check against measurements, in every method. On 31 measured rates of molecules in water, ωB97M-V's barriers are 13 kJ/mol (17%) off on average, which is over a hundredfold in rate. It orders 49 of 53 clearly different pairs of molecules' rates rightly, but its differences are about as far off as the measured ones are large. Against 19 etch rates of Si, Ge and their compounds, each taken as one site's barrier, it's 27 kJ/mol (30%) off, and orders only 16 of 21 clear pairs rightly, so it doesn't predict selectivities. Its 22 activation energies are 30 kJ/mol (51%) too low on average. No molecule tested an oxidation, fluoride's attack on Si, or any bond of Si or Ge but Si–O, and nothing tested HfO₂, ZrO₂, a low-k film or any III–V compound but AlN. For bonds of Ge, ωB97M-V rightly makes SiGe slower than Si in TMAH, but with a barrier 40 kJ/mol (46%) too high. That of Ge in H₂O₂ is 57 (83%) too high, which wrongly makes it slower than Si there, though it really etches far faster. In our oxidations by peroxides, ωB97M-V is on average 14 kJ/mol (about 12% of the barrier) above CCSD(T) at 100 highest saddles whose O–O is over 1.7 Å, by up to 49, but on average level with it at 292 shorter ones. So a barrier with a long O–O is probably too high, and its choice between two mechanisms with unlike O–O lengths is unreliable. The products' complex is the lowest oxidised form that was found, which may lie further steps beyond the last saddle. In our own tests, three new searches in place of the one, with an earlier and less thorough way of following them up, moved 102 barriers by 4 kJ/mol (6%) on average, 13 of them by over 10, and by at most 26. Converging and vibrating the structures again in a triple-zeta basis on every atom moved 21 smaller cases' barriers by 1.2 kJ/mol (1.4%) on average, and by at most 4. The forces leave out the grid's response. Adding it, on a finer grid, moved 34 structures' free energies by 0.3 kJ/mol on average (0.4% of a typical barrier), and by at most 3.", "separate_reactants": {"about": "The zero of every level is the cluster alone at 1 mol/L, and the etchant together with its waters at 1 mol/L, each in the continuum. That leaves out the coming together of Cl⁻, H₃O⁺ and H₂O₂ from a dilute bath, whose free energy is +42 kJ/mol by ωB97M-V at 1 mol/L, from three waters round each.", "cluster": {"centre": "Si2", "centre's_charge": -0.01, "centre's_neighbours": [{"atoms": "Si2–Ge5", "group": "GeH₃, which leaves", "length_ang": 2.39, "bond_order": 0.99, "charge": 0.26}, {"atoms": "Si2–Ge1", "group": "GeH₃", "length_ang": 2.391, "bond_order": 0.99, "charge": 0.26, "angle_from_the_leaving_atom": 110}, {"atoms": "Si2–Ge3", "group": "GeH₃", "length_ang": 2.39, "bond_order": 0.99, "charge": 0.26, "angle_from_the_leaving_atom": 110}, {"atoms": "Si2–Ge4", "group": "GeH₃", "length_ang": 2.39, "bond_order": 0.99, "charge": 0.26, "angle_from_the_leaving_atom": 109}], "highest_filled_eV": -9.429, "lowest_empty_eV": 1.187}, "etchant_with_its_waters": {"molecules": "H₂O₂ + Cl⁻ + H₃O⁺ + 2 H₂O", "highest_filled_eV": -9.955}}, "mechanism": "oxidation in one step", "lowest_path_found": [{"point": "the reactants' complex", "molecules": "Ge₄SiH₁₂ + H₂O₂ + Cl⁻ + H₃O⁺ + 2 H₂O", "free_energy_at_25_C_kJ_per_mol": {"ωB97M-V": 28.8, "PBE0-D3(BJ)": 25.9, "r²SCAN-D4": 27.3, "LC-ωPBE-D3(BJ)": 26.7, "ωB97M-V in C-PCM": 55.1}, "energy_without_thermal_terms_by_ωB97M-V_kJ_per_mol": -24.8, "centre": "Si2", "centre's_charge": -0.01, "centre's_neighbours": [{"atoms": "Si2–Ge5", "group": "GeH₃, which leaves", "length_ang": 2.391, "bond_order": 0.99, "charge": 0.26}, {"atoms": "Si2–Ge1", "group": "GeH₃", "length_ang": 2.391, "bond_order": 0.99, "charge": 0.25, "angle_from_the_leaving_atom": 109}, {"atoms": "Si2–Ge3", "group": "GeH₃", "length_ang": 2.39, "bond_order": 0.99, "charge": 0.25, "angle_from_the_leaving_atom": 109}, {"atoms": "Si2–Ge4", "group": "GeH₃", "length_ang": 2.39, "bond_order": 0.99, "charge": 0.26, "angle_from_the_leaving_atom": 110}], "imaginary_modes_counted_as_real_per_cm": ["16i"]}, {"point": "saddle 1", "what": "Between the two ends of its descents, Si2–O6 forms, Ge5–O6 forms, Si2–Ge5 breaks, O6–O7 breaks, H24 moves from O6 to O10 and H25 moves from O9 to O7.", "unstable_mode_per_cm": "578i", "that_mode_mostly_changes": ["O6–O7", "Si2–O6", "Ge5–O6"], "free_energy_at_25_C_kJ_per_mol": {"ωB97M-V": 151.3, "PBE0-D3(BJ)": 135.0, "r²SCAN-D4": 98.7, "LC-ωPBE-D3(BJ)": 178.8, "ωB97M-V in C-PCM": 156.7}, "energy_without_thermal_terms_by_ωB97M-V_kJ_per_mol": 97.1, "centre": "Si2", "centre's_charge": 0.07, "centre's_neighbours": [{"atoms": "Si2–Ge5", "group": "GeH₃(O), which leaves", "length_ang": 2.514, "bond_order": 0.77, "charge": 0.35}, {"atoms": "Si2–Ge1", "group": "GeH₃", "length_ang": 2.385, "bond_order": 0.98, "charge": 0.27, "angle_from_the_leaving_atom": 116}, {"atoms": "Si2–Ge3", "group": "GeH₃", "length_ang": 2.429, "bond_order": 0.91, "charge": 0.24, "angle_from_the_leaving_atom": 93}, {"atoms": "Si2–Ge4", "group": "GeH₃", "length_ang": 2.392, "bond_order": 0.98, "charge": 0.27, "angle_from_the_leaving_atom": 121}, {"atoms": "Si2–O6", "group": "OH(Ge)(O)", "length_ang": 2.354, "bond_order": 0.2, "charge": -0.39, "hydrogen_bonds_accepted": 0, "angle_from_the_leaving_atom": 63}], "other_changing_bonds": [{"atoms": "Ge5–O6", "length_ang": 2.536, "bond_order": 0.17}, {"atoms": "O6–O7", "length_ang": 1.719, "bond_order": 0.7}, {"atoms": "O6–H24", "length_ang": 1.029, "bond_order": 0.66}, {"atoms": "O7–H25", "length_ang": 1.036, "bond_order": 0.63}, {"atoms": "O9–H25", "length_ang": 1.515, "bond_order": 0.2}]}, {"point": "the products' complex", "molecules": "Ge₄SiH₁₂O + H₃O⁺ + Cl⁻ + 3 H₂O", "free_energy_at_25_C_kJ_per_mol": {"ωB97M-V": -387.1, "PBE0-D3(BJ)": -369.8, "r²SCAN-D4": -376.7, "LC-ωPBE-D3(BJ)": -384.5, "ωB97M-V in C-PCM": -370.4}, "energy_without_thermal_terms_by_ωB97M-V_kJ_per_mol": -445.3, "centre": "Si2", "centre's_charge": 0.6, "centre's_neighbours": [{"atoms": "Si2–Ge5", "group": "GeH₃(O), which leaves", "length_ang": 3.189, "bond_order": 0, "charge": 0.81}, {"atoms": "Si2–Ge1", "group": "GeH₃", "length_ang": 2.401, "bond_order": 0.94, "charge": 0.2}, {"atoms": "Si2–Ge3", "group": "GeH₃", "length_ang": 2.396, "bond_order": 0.96, "charge": 0.22}, {"atoms": "Si2–Ge4", "group": "GeH₃", "length_ang": 2.401, "bond_order": 0.94, "charge": 0.19}, {"atoms": "Si2–O6", "group": "O(Ge)", "length_ang": 1.668, "bond_order": 0.75, "charge": -0.94, "hydrogen_bonds_accepted": 1}]}], "barrier": {"at_25_C_kJ_per_mol": {"ωB97M-V": 151.3, "PBE0-D3(BJ)": 135.0, "r²SCAN-D4": 98.7, "LC-ωPBE-D3(BJ)": 178.8, "ωB97M-V in C-PCM": 156.7}, "range_over_the_methods_kJ_per_mol": 80.1, "that_range_as_percent_of_ωB97M-V's_barrier": 53, "by_ωB97M-V_it_runs": "from the separate reactants to saddle 1", "its_parts_by_ωB97M-V_kJ_per_mol": {"energy_in_a_vacuum": 81.9, "the_continuum": 15.2, "zero_point_energy": -1.2, "thermal_enthalpy": 1.4, "minus_T_times_entropy": 54.0}, "the_same_rise_by_the_structures'_B3LYP-D4_kJ_per_mol": 126.6}, "rates": [{"celsius": 25, "barrier_by_ωB97M-V_kJ_per_mol": 151.3, "log10_of_the_rate_per_second_with_1_mol_per_L_of_etchant_with_its_parts_together": {"ωB97M-V": -13.7, "PBE0-D3(BJ)": -10.9, "r²SCAN-D4": -4.5, "LC-ωPBE-D3(BJ)": -18.5, "ωB97M-V in C-PCM": -14.7}}, {"celsius": 80, "barrier_by_ωB97M-V_kJ_per_mol": 161.3, "log10_of_the_rate_per_second_with_1_mol_per_L_of_etchant_with_its_parts_together": {"ωB97M-V": -11.0, "PBE0-D3(BJ)": -8.6, "r²SCAN-D4": -3.2, "LC-ωPBE-D3(BJ)": -15.1, "ωB97M-V in C-PCM": -11.8}}], "net_reaction": {"about": "That bond's reaction with the neutral reagent, between separate molecules in the continuum with no explicit water, each at 1 mol/L but for water, which is pure. The path's own products may differ from these, as by taking up water. Against eight measured equilibria, ωB97M-V's net reactions are 28 kJ/mol (109%) too favourable for the four in which HF replaces a borate's OH, and 6 (47%) off on average for the rest.", "smiles": "OO + [GeH3][Si]([GeH3])([GeH3])[GeH3] >> O + [GeH3][O][Si]([GeH3])([GeH3])[GeH3]", "free_energy_at_25_C_kJ_per_mol": {"ωB97M-V": -399.2, "PBE0-D3(BJ)": -377.5, "r²SCAN-D4": -389.2, "LC-ωPBE-D3(BJ)": -392.1, "CCSD(T)": -405.2, "ωB97M-V in C-PCM": -396.7}, "energy_without_thermal_terms_by_ωB97M-V_kJ_per_mol": -411.0}, "other_saddles_or_held_points": {"about": "These are the structures' own B3LYP-D4 energies, with no thermal terms, above the reactants' complex. None is on the paths above.", "list": [{"between": ["the reactants' complex", "the products' complex"], "is_a_saddle": true, "energy_kJ_per_mol": 105.1, "changing_bonds_ang": ["Si–Ge 2.50", "Si–O 1.84", "Ge–O 2.62", "O–O 1.65", "O–H 1.51", "O–H 1.42", "O–H 1.07", "O–H 1.04"]}, {"between": ["the reactants' complex", "an adduct"], "is_a_saddle": true, "energy_kJ_per_mol": 108.4, "changing_bonds_ang": ["Si–O 2.00", "O–H 1.57", "O–H 1.14", "O–H 1.29", "O–H 1.02"]}, {"between": ["the products' complex", "an adduct"], "is_a_saddle": true, "energy_kJ_per_mol": 117.5, "changing_bonds_ang": ["Si–Ge 2.49", "Si–O 1.82", "Ge–O 2.63", "O–O 1.64", "O–H 1.38", "O–H 1.09"]}]}, "starts_in_the_search": 14320, "series": ["Si–GeH₃, with H or GeH₃ on the centre, in which what changes is the number of GeH₃ groups on the centre", "Si–GeH₃, with OH or GeH₃ on the centre, in which what changes is the number of GeH₃ groups on the centre", "Si–GeH₃, with F or GeH₃ on the centre, in which what changes is the number of GeH₃ groups on the centre", "Si–GeH₃, with GeH₃ or OSiH₃ on the centre, in which what changes is the number of OSiH₃ groups on the centre", "Si(GeH₃)₃–GeH₃ with each etchant"], "structures_ang": {"the separate cluster": ["Ge 1.841 -1.456 0.457", "Si -0.002 -0.003 0.002", "Ge -2.052 -1.191 0.312", "Ge 0.139 0.776 -2.253", "Ge 0.071 1.870 1.486", "H 1.792 -1.970 1.913", "H 1.818 -2.680 -0.484", "H 3.182 -0.719 0.255", "H -2.167 -1.719 1.758", "H -2.137 -2.396 -0.649", "H -3.263 -0.273 0.038", "H 0.094 -0.407 -3.244", "H -1.035 1.722 -2.582", "H 1.457 1.546 -2.484", "H 1.375 2.672 1.290", "H -1.120 2.818 1.228", "H 0.008 1.409 2.958"], "the reactants' complex": ["Ge -2.069 0.996 0.999", "Si -0.199 2.164 0.074", "Ge 0.946 0.800 -1.520", "Ge 1.322 2.739 1.826", "Ge -0.972 4.152 -1.004", "O -0.994 -2.624 1.274", "O -0.505 -3.977 1.353", "Cl 2.286 -3.802 -0.002", "O 0.576 -2.923 -2.393", "O 1.285 -1.490 1.968", "O -1.461 -2.163 -1.189", "H -1.617 -0.080 2.005", "H -3.003 1.979 1.737", "H -2.889 0.306 -0.113", "H 1.635 -0.396 -0.838", "H -0.037 0.254 -2.579", "H 2.026 1.625 -2.253", "H 0.620 3.563 2.927", "H 1.904 1.468 2.481", "H 2.501 3.573 1.280", "H -1.702 5.071 -0.001", "H -1.956 3.811 -2.144", "H 0.208 4.942 -1.610", "H -0.225 -2.068 1.618", "H 1.000 -2.174 -2.843", "H 0.349 -3.958 0.836", "H 1.207 -3.189 -1.670", "H -0.586 -2.457 -1.730", "H 1.426 -0.576 1.674", "H 1.800 -2.048 1.344", "H -1.599 -1.207 -1.324", "H -1.277 -2.311 -0.183"], "saddle 1": ["Ge -0.012 2.038 2.234", "Si 1.103 1.411 0.220", "Ge 2.818 3.089 -0.162", "Ge 2.393 -0.591 0.430", "Ge -0.098 1.963 -1.918", "O -0.923 0.289 -0.202", "O -2.249 -0.513 0.541", "Cl -1.320 -4.374 -0.384", "O -1.085 -2.301 1.934", "O -0.239 -1.748 -1.686", "O -3.327 -2.089 -1.173", "H -1.255 2.889 1.900", "H -0.472 0.785 3.006", "H 0.913 2.867 3.149", "H 2.186 4.471 -0.432", "H 3.697 2.710 -1.373", "H 3.716 3.191 1.093", "H 2.794 -1.124 -0.962", "H 3.682 -0.271 1.216", "H 1.643 -1.711 1.176", "H 1.015 2.739 -2.667", "H -0.606 0.862 -2.857", "H -1.224 2.932 -1.522", "H -0.624 -0.510 -0.778", "H -1.756 -1.195 1.145", "H -2.690 -1.080 -0.201", "H 0.713 -1.802 -1.863", "H -1.095 -3.047 1.281", "H -0.480 -2.612 -1.273", "H -0.146 -2.071 2.033", "H -2.826 -2.917 -0.975", "H -4.247 -2.279 -0.928"], "the products' complex": ["Ge 1.282 -3.539 0.991", "Si 0.748 -1.443 -0.051", "Ge -0.259 -1.857 -2.185", "Ge 2.778 -0.199 -0.357", "Ge -0.316 -0.112 2.645", "O -0.349 -0.592 0.873", "O -2.404 2.202 -0.989", "Cl -1.922 3.844 1.441", "O -0.043 2.250 -1.926", "O 0.949 2.992 0.475", "O -2.828 -0.155 -0.136", "H 0.002 -4.308 1.388", "H 2.139 -3.357 2.263", "H 2.083 -4.416 0.005", "H 0.641 -2.806 -3.004", "H -1.650 -2.511 -2.036", "H -0.434 -0.553 -2.995", "H 3.923 -1.157 -0.754", "H 2.651 0.869 -1.463", "H 3.188 0.517 0.949", "H 0.783 0.948 2.795", "H -1.725 0.428 2.895", "H -0.001 -1.397 3.423", "H -1.941 -0.394 0.238", "H -1.463 2.185 -1.431", "H -2.299 2.771 -0.152", "H 1.268 2.262 1.029", "H 0.266 1.374 -2.206", "H 0.087 3.258 0.878", "H 0.445 2.455 -1.083", "H -2.989 -0.794 -0.848", "H -2.610 1.236 -0.673"]}, "run_times": ["search by a learned potential (OrbMol-v2) plus a model of solvation, 3 runs (32 atoms): 403 to 837 s each on 32 vCPUs (AMD EPYC, Intel Xeon).", "convergence of saddles, with the descents to their ends, by B3LYP-D4 in C-PCM water, in PySCF, 4 runs (32 atoms): 1,780 to 2,324 s each on 16 vCPUs (AMD EPYC, Intel Xeon).", "relaxation of the lowest candidates by B3LYP-D4 in C-PCM water, in PySCF, 2 runs (32 atoms): 1,069 to 1,283 s each on 16 vCPUs (AMD EPYC).", "vibrations by B3LYP-D4 in C-PCM water, in PySCF, 3 runs (32 atoms): 1,436 to 1,893 s each on 32 vCPUs (AMD EPYC, Intel Xeon).", "def2-TZVPD single points in PySCF, in four functionals in SMD water, and in ωB97M-V also in C-PCM and a vacuum, 6 runs (32 atoms): 890 to 1,565 s each on 8 vCPUs (AMD EPYC, Intel Xeon).", "search by a learned potential (OrbMol-v2) plus a model of solvation, 5 runs (15 to 18 atoms): 27 to 351 s each on 16 vCPUs (AMD EPYC, Intel Xeon).", "relaxation of the lowest candidates by B3LYP-D4 in C-PCM water, in PySCF, 2 runs (17 to 18 atoms): 55 to 540 s each on 8 vCPUs (AMD EPYC, Intel Xeon).", "vibrations by B3LYP-D4 in C-PCM water, in PySCF, 2 runs (17 to 18 atoms): 313 to 345 s each on 16 vCPUs (AMD EPYC, Intel Xeon).", "relaxation of the lowest candidates by B3LYP-D4 in C-PCM water, in PySCF, 4 runs (3 to 15 atoms): 17 to 277 s each on 4 vCPUs (AMD EPYC, Intel Xeon).", "vibrations by B3LYP-D4 in C-PCM water, in PySCF, 4 runs (3 to 15 atoms): 7 to 371 s each on 4 vCPUs (AMD EPYC, Intel Xeon).", "def2-TZVPD single points in PySCF, in four functionals in SMD water, and in ωB97M-V also in C-PCM and a vacuum, 6 runs (3 to 18 atoms): 18 to 467 s each on 4 vCPUs (AMD EPYC, Intel Xeon).", "search by a learned potential (OrbMol-v2) plus a model of solvation, 2 runs (3 to 4 atoms): 10 to 60 s each on 4 vCPUs (AMD EPYC)."]}